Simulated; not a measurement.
{"formula": "La2Mg3Ni2Al", "space_group": "Cm", "property": "plasma frequency and Fermi velocity", "method": {"name": "r²SCAN", "program": "The DFT code and BoltzTraP2 26.3.1", "known_error": "In our tests on 28 metals, its plasma frequencies missed the measured ones by 13% in the median and were mostly too high, most of all in the magnets Fe and FeSn, at 1.7 and 2.6 times the measured."}, "notes": ["BoltzTraP2 interpolated the bands from 914 irreducible k-points. The sums over the Fermi surface are at 300 K, without spin–orbit coupling. The plasma frequency is Drude's, unscreened. All electrons are taken to have one mean free path λ, which isn't calculated. Correlations that make electrons heavier are left out."], "structure": {"cell": {"a": 9.962, "b": 4.376, "c": 7.843, "beta": 90.43}, "sites": [["La", "2a", 0, 0, 0], ["La", "2a", 0.1042, 0, 0.5156], ["Mg", "2a", 0.3905, 0, 0.3068], ["Mg", "2a", 0.3907, 0, 0.7013], ["Mg", "2a", 0.7083, 0, 0.1963], ["Ni", "2a", 0.2556, 0, 0.985], ["Ni", "2a", 0.8264, 0, 0.5197], ["Al", "2a", 0.7117, 0, 0.811]], "relaxed_in": "r²SCAN", "starting_structure": "a calculated one from the Open Quantum Materials Database"}, "values": {"plasma_frequency_eV": 2.57, "rms_fermi_velocity_1e5_m_per_s": 3.5, "resistivity_times_mean_free_path_1e-16_ohm_m2": 27.8, "lowest_plasma_frequency_eV": 1.91, "highest_plasma_frequency_eV": 3.38, "resistivity_times_mean_free_path_along_best_axis_1e-16_ohm_m2": 17.3, "resistivity_times_mean_free_path_along_worst_axis_1e-16_ohm_m2": 45.9}, "ground_state": {"method": "r²SCAN", "program": "dft", "energy_above_hull_meV_per_atom": 17, "magnetic_order": "none"}, "notes_on_the_results": {"notes": ["The plasma frequency is 3.38 eV along b, 2.17 at 11° from c and 1.91 at 11° from the normal to the bc plane, with a root mean square of 2.57. On their own k-mesh, these sums have 0.44 states per eV and atom at the Fermi level.", "The resistivity times λ is 17.3 × 10⁻¹⁶ Ω m² along b, 35.5 at 8° from c and 45.9 at 8° from the normal to the bc plane, with a harmonic mean of 27.8."]}, "run_times": {"this_property": ["r²SCAN single point with band energies, 5 runs (8 atoms, 288 k-points): from 12 s (bands at 124 k-points) to 38 s (bands at 320 k-points) on 16 vCPUs (AMD EPYC), summing to 1.9 min.", "BoltzTraP2, band interpolation and Boltzmann transport, 3 runs (8 atoms, 6 bands): from 3 s (124 irreducible k-points) to 5 s (914 irreducible k-points) on 4 vCPUs (Intel Xeon), summing to 11 s.", "Together these used 31 vCPU-minutes."]}}